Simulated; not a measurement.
{"formula": "SrPd2SnAs", "space_group": "P4/nmm", "property": "Mössbauer parameters", "of": {"nucleus": "119Sn"}, "method": {"name": "r²SCAN", "program": "dft", "known_error": "In our tests its isomer shifts missed 27 measured ones by 0.12 mm/s on average, and its splittings were typically a quarter off, and too large for tin(II)."}, "notes": ["The parameters are for atoms at rest. Velocities are for the γ ray of 23.87 keV. The splitting has the sign of eQVzz, for the excited level's tabulated quadrupole moment Q of −132 mb (Stone, IAEA, INDC(NDS)-0833, 2021).", "The isomer shift is against CaSnO₃ or SnO₂, from the density at the nucleus by a straight line that is fitted to the measured shifts of 27 sites. How well it ranks similar crystals hasn't been tested.", "Spin–orbit coupling is left out, which can move the gradients at and beside Sn. In our tests it moved some heavy elements' by next to nothing, and Bi's in Bi₂Se₃ by over half."], "structure": {"origin_choice": 2, "cell": {"a": 4.668, "c": 10.055}, "sites": [["Sr", "2c", 0.25, 0.25, 0.2666], ["Pd", "2a", 0.75, 0.25, 0], ["Pd", "2c", 0.25, 0.25, 0.6045], ["Sn", "2c", 0.25, 0.25, 0.8729], ["As", "2b", 0.75, 0.25, 0.5]], "relaxed_in": "r²SCAN", "starting_structure": "a calculated one from the Open Quantum Materials Database"}, "values": {"sites": {"Sn": {"isomer_shift_mm_per_s": 1.86, "quadrupole_splitting_mm_per_s": -0.12, "Vzz_1e21_V_per_m2": 1.48, "asymmetry": 0, "Vzz_axis": "along c (towards a neighbouring Pd)"}}}, "ground_state": {"method": "r²SCAN", "program": "dft", "energy_above_hull_meV_per_atom": 70, "magnetic_order": "none"}, "notes_on_the_results": {"notes": ["By Löwdin's projections, Sn's valence shell holds 1.38 s and 2.79 p electrons, of which the p orbital along the axis of Vzz holds 0.91 electrons, and the two across it 0.94 each on average. These counts move charge from anions to cations, so they compare only between sites with like neighbours, and to about 0.03 electron. In our tests an imbalance of under 0.2 electron followed the gradient poorly. In a few test crystals an s electron was worth about +3.6 mm/s of shift, and a p electron −0.4."]}, "run_times": {"this_property": ["r²SCAN single point with electric field gradients, 2 runs (10 atoms): 17 s (968 k-points) and 28 s (1,800 k-points) on 16 vCPUs (Intel Xeon).", "r²SCAN single point (10 atoms, 384 k-points): 51 s on 4 vCPUs (Intel Xeon).", "Together these used 15 vCPU-minutes."]}}